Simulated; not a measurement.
{"series": "Loss of X from FeCp(CO)2X as a radical, in the gas", "what_changes": "the ligand X", "about": "These values are gathered from the members' own records, and the series may have further members that aren't given here. A pair of members is compared in the methods that have both. The methods disagree on it if two put it in opposite orders, each by more than any stated margin, and it's otherwise too close to tell if one is within that margin. Signs are counted likewise. A percentage is null where the mean size is within the margin. Agreement between methods doesn't show that they're right.", "quantities": [{"quantity": "the reaction's enthalpy at 298 K, in kJ/mol", "methods_and_checks": ["Single points, in Gaussian bases, on PBE0-D3(BJ) structures, with shared vibrational and spin–orbit terms. CCSD(T) is in a triple-zeta basis, with MP2's correction to quadruple zeta. A member may never have been made. The check that follows covers only the members that are marked as within it. On 30 measured transition metals' bond enthalpies (nearly all to F, Cl or methyl, and none of them to Zr or Hf), ωB97M-V is off by a mean of 18 kJ/mol (4.8%), and passes the marks that were set beforehand."], "members": [{"member": "FeCpH(CO)2 (X = H)", "note": "ωB97M-V's reaction energy is 27 kJ/mol below CCSD(T)'s 303 (both electronic), so the main value is unsure. CCSD(T) is unsure for FeCpH(CO)2, whose T1 diagnostic is 0.051. CCSD(T) is unsure for FeCp(CO)2, whose T1 diagnostic is 0.043. Its own record has more doubts.", "ωB97M-V": 259.1, "PBE0-D3(BJ)": 245.9, "r²SCAN-D4": 266.7, "ωB97M(2)": 321.4, "CCSD(T)": 285.7}, {"member": "FeCpMe(CO)2 (X = Me)", "note": "It's within the check. ωB97M-V's reaction energy is 26 kJ/mol below CCSD(T)'s 224 (both electronic), so the main value is unsure. CCSD(T) is unsure for FeCpMe(CO)2, whose T1 diagnostic is 0.051. CCSD(T) is unsure for FeCp(CO)2, whose T1 diagnostic is 0.043. Its own record has more doubts.", "ωB97M-V": 181.6, "PBE0-D3(BJ)": 169.4, "r²SCAN-D4": 175.2, "ωB97M(2)": 244.8, "CCSD(T)": 208.1}, {"member": "FeCpEt(CO)2 (X = Et)", "note": "It's within the check. ωB97M-V's reaction energy is 35 kJ/mol below CCSD(T)'s 217 (both electronic), so the main value is unsure. CCSD(T) is unsure for FeCpEt(CO)2, whose T1 diagnostic is 0.049. CCSD(T) is unsure for FeCp(CO)2, whose T1 diagnostic is 0.043. Its own record has more doubts.", "ωB97M-V": 166.9, "PBE0-D3(BJ)": 152.9, "r²SCAN-D4": 161.3, "ωB97M(2)": 238.5, "CCSD(T)": 201.6}, {"member": "FeCp(SiH3)(CO)2 (X = SiH3, silyl)", "note": "ωB97M-V's reaction energy is 26 kJ/mol below CCSD(T)'s 284 (both electronic), so the main value is unsure. CCSD(T) is unsure for FeCp(SiH3)(CO)2, whose T1 diagnostic is 0.051. CCSD(T) is unsure for FeCp(CO)2, whose T1 diagnostic is 0.043. Its own record has more doubts.", "ωB97M-V": 246.8, "PBE0-D3(BJ)": 236.3, "r²SCAN-D4": 246.4, "ωB97M(2)": 341.8, "CCSD(T)": 272.3}, {"member": "FeCpCl(CO)2 (X = Cl)", "note": "It's within the check. CCSD(T) is unsure for FeCpCl(CO)2, whose T1 diagnostic is 0.049. CCSD(T) is unsure for FeCp(CO)2, whose T1 diagnostic is 0.043.", "ωB97M-V": 299.0, "PBE0-D3(BJ)": 280.5, "r²SCAN-D4": 292.4, "ωB97M(2)": 318.3, "CCSD(T)": 299.6}, {"member": "FeCpI(CO)2 (X = I)", "note": "It's within the check. ωB97M-V's reaction energy is 29 kJ/mol below CCSD(T)'s 253 (both electronic), so the main value is unsure. CCSD(T) is unsure for FeCpI(CO)2, whose T1 diagnostic is 0.049. CCSD(T) is unsure for FeCp(CO)2, whose T1 diagnostic is 0.043. Its own record has more doubts.", "ωB97M-V": 188.3, "PBE0-D3(BJ)": 188.4, "r²SCAN-D4": 195.3, "ωB97M(2)": 247.0, "CCSD(T)": 217.7}], "agreement": {"margin": 4.0, "all methods": {"on_each_member's_sign": {"agree": 6, "disagree": 0}, "on_each_pair's_order": {"agree": 11, "disagree": 2, "too_close_to_tell": 2}}, "PBE0-D3(BJ) against ωB97M-V": {"on_each_member's_sign": {"agree": 6, "disagree": 0}, "on_each_pair's_order": {"agree": 15, "disagree": 0}, "mean_difference": -11.4, "mean_absolute_difference_as_percent_of_the_mean_size": 5.1, "mean_absolute_difference_in_changes_between_members_as_percent_of_their_mean_size": 11.0}, "r²SCAN-D4 against ωB97M-V": {"on_each_member's_sign": {"agree": 6, "disagree": 0}, "on_each_pair's_order": {"agree": 15, "disagree": 0}, "mean_difference": -0.733, "mean_absolute_difference_as_percent_of_the_mean_size": 2.5, "mean_absolute_difference_in_changes_between_members_as_percent_of_their_mean_size": 12.2}, "ωB97M(2) against ωB97M-V": {"on_each_member's_sign": {"agree": 6, "disagree": 0}, "on_each_pair's_order": {"agree": 11, "disagree": 2, "too_close_to_tell": 2}, "mean_difference": 61.7, "mean_absolute_difference_as_percent_of_the_mean_size": 27.6, "mean_absolute_difference_in_changes_between_members_as_percent_of_their_mean_size": 43.9}, "CCSD(T) against ωB97M-V": {"on_each_member's_sign": {"agree": 6, "disagree": 0}, "on_each_pair's_order": {"agree": 15, "disagree": 0}, "mean_difference": 23.9, "mean_absolute_difference_as_percent_of_the_mean_size": 10.7, "mean_absolute_difference_in_changes_between_members_as_percent_of_their_mean_size": 19.2}}}, {"quantity": "the length of the bond that breaks, in Å", "methods_and_checks": ["Relaxed in PBE0-D3(BJ), in the DFT code. On 33 measured gas-phase bond lengths, PBE0-D3(BJ) is off by a mean of 0.009 Å (0.5%), and passes the marks that were set beforehand."], "members": [{"member": "FeCpH(CO)2 (X = H)", "PBE0-D3(BJ)": 1.479}, {"member": "FeCpMe(CO)2 (X = Me)", "PBE0-D3(BJ)": 2.028}, {"member": "FeCpEt(CO)2 (X = Et)", "PBE0-D3(BJ)": 2.043}, {"member": "FeCp(SiH3)(CO)2 (X = SiH3, silyl)", "PBE0-D3(BJ)": 2.282}, {"member": "FeCpCl(CO)2 (X = Cl)", "PBE0-D3(BJ)": 2.261}, {"member": "FeCpI(CO)2 (X = I)", "PBE0-D3(BJ)": 2.588}]}]}